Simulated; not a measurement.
{"formula": "Sc2Ni3Al", "space_group": "P6_3/mmc", "property": "relaxed structure and formation energy", "method": {"name": "r²SCAN", "program": "dft", "known_error": "On alloys and other crystals with few anions or none in our tests, it missed measured formation enthalpies by 0.05 eV per atom and volumes by 1.5% on average. Its competing phases and elements may have used any of our builds. Put on one zero, their energies agreed within 0.13 meV per atom in nine of ten, but about one magnetic run in fifty ended in another state."}, "notes": ["A learned potential took the relaxation's first steps, and DFT finished it. No distortion of lower symmetry was looked for, except any that an order of spins or orbitals brings, so the crystal may be unstable against one.", "The hull is built from a list of measured and predicted phases of these elements, in the same method. Most of those were relaxed by a learned potential and then loosely by DFT, which in a few left the potential's cell as it was.", "In our tests the cohesive energies of 22 transition metals missed by 0.4 eV per atom on average, and a compound carries its elements' errors in proportion.", "The states at the Fermi level are averaged over about 0.1 eV.", "The formation energy is relative to hcp Sc (ferromagnetic in r²SCAN, unlike the real metal; the moments lower that metal by about 40 meV per Sc atom), ferromagnetic fcc Ni and fcc Al.", "Our list of phases has no other structure of this formula, so none was compared."], "values": {"formation_energy_eV_per_atom": -0.597, "energy_above_hull_meV_per_atom": 0, "cohesive_energy_eV_per_atom": 4.86, "band_gap_eV": 0.0, "states_at_fermi_level_per_eV_per_atom": 0.65, "unenhanced_sommerfeld_coefficient_mJ_per_K2_per_mol_of_atoms": 1.52, "density_g_per_cm3": 5.69, "volume_Å3_per_atom": 14.26, "magnetic_order": "none", "dimensions_of_bonding": 3, "is_polar": false, "nearest_neighbours_Å": {"Ni–Al": 2.45, "Sc–Ni": 2.81}, "neighbours": {"Sc": "9 Ni (3 at 2.81 and 6 at 2.92 Å), 4 Sc (1 at 2.93 and 3 at 3.06 Å) and 3 Al at 2.95 Å", "Ni": "2 Al at 2.45 Å, 4 Ni (2 at 2.45 and 2 at 2.59 Å) and 6 Sc (2 at 2.81 and 4 at 2.92 Å) [icosahedron]", "Al": "6 Ni at 2.45 Å and 6 Sc at 2.95 Å [icosahedron]"}, "shortest_distances_of_other_pairs_Å": {"Al–Al": 3.89}, "lowest_mixture_of_other_formulas": [{"formula": "Sc3Ni6Al2", "space_group": "Im-3m", "share_of_atoms": 0.458, "formation_energy_eV_per_atom": -0.59, "structure_is_by_analogy": true}, {"formula": "Sc2Ni2Al", "space_group": "Immm", "share_of_atoms": 0.417, "formation_energy_eV_per_atom": -0.59, "structure_is_by_analogy": true}, {"formula": "ScNi2", "space_group": "Fd-3m", "share_of_atoms": 0.125, "formation_energy_eV_per_atom": -0.488, "structure_is_from": "the Materials Project"}], "energy_above_that_mixture_meV_per_atom": -20}, "structure": {"cell": {"a": 5.041, "c": 7.775}, "sites": [["Sc", "4f", "1/3", "2/3", 0.0614], ["Ni", "6h", 0.8289, 0.6578, 0.25], ["Al", "2a", 0, 0, 0]], "relaxed_in": "r²SCAN", "before_relaxation": {"source": "a calculated one from the Open Quantum Materials Database", "space_group": "P6_3/mmc", "cell": {"a": 5.069, "c": 7.817}, "sites": [["Sc", "4f", "1/3", "2/3", 0.0602], ["Ni", "6h", 0.8291, 0.6582, 0.25], ["Al", "2a", 0, 0, 0]]}}, "notes_on_the_results": {"notes": ["The relaxed crystal is itself among the listed phases, one from OQMD.", "No lower state came from starting with parallel or opposed spins."]}, "run_times": {"relaxation_and_ground_state": ["The learned potential PET-OMat, first guess at the structure, which DFT may not use (12 atoms): 7 s on 4 vCPUs (Intel Xeon).", "r²SCAN single point, 10 runs (12 atoms): from 7 s (245 k-points, light settings) to 35 s (245 k-points, spin-polarised, light settings) on 4 vCPUs (AMD EPYC), summing to 2.6 min.", "r²SCAN single point, 2 runs (24 atoms, 120 k-points, spin-polarised, light settings): 29 s each on 16 vCPUs (AMD EPYC).", "r²SCAN relaxation, 2 runs (12 atoms, 4 steps): 9 s (320 k-points) and 12 s (700 k-points) on 16 vCPUs (AMD EPYC).", "r²SCAN single point with band energies (12 atoms, 320 k-points, bands at 129 k-points): 11 s on 16 vCPUs (AMD EPYC).", "Together these used 35 vCPU-minutes."]}}